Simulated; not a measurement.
{"formula": "PtGe2", "space_group": "Pnnm", "property": "relaxed structure and formation energy", "method": {"name": "r²SCAN", "program": "our DFT code", "known_error": "On alloys and other crystals with few anions or none in our tests, it missed measured formation enthalpies by 0.05 eV per atom and volumes by 1.5% on average."}, "notes": ["A learned potential took the relaxation's first steps, and DFT finished it. No distortion of lower symmetry was looked for, except any that an order of spins or orbitals brings, so the crystal may be unstable against one.", "The values with spin–orbit coupling rest on a further run, with no atom moved. All the others leave it out. In our tests on six compounds, our DFT code and VASP differed by 0.01 eV per atom on average in the coupling's effect on the formation energy.", "The hull is built from a list of measured and predicted phases of these elements, in the same method. Most of those were relaxed by a learned potential and then loosely by DFT, which in a few left the potential's cell as it was.", "In our tests the cohesive energies of 22 transition metals missed by 0.4 eV per atom on average, and a compound carries its elements' errors in proportion.", "The states at the Fermi level are averaged over about 0.1 eV.", "The formation energy is relative to fcc Pt and diamond Ge."], "caution": "Some of these results are doubtful; see the notes after them.", "structure": {"cell": {"a": 5.768, "b": 6.227, "c": 2.958}, "sites": [["Pt", "2a", 0, 0, 0], ["Ge", "4g", 0.1679, 0.3731, 0]], "relaxed_in": "r²SCAN", "before_relaxation": {"source": "a measured one from the Crystallography Open Database", "space_group": "Pnnm", "cell": {"a": 5.779, "b": 6.197, "c": 2.914}, "sites": [["Pt", "2a", 0, 0, 0], ["Ge", "4g", 0.17, 0.375, 0]]}}, "values": {"formation_energy_eV_per_atom": -0.324, "energy_above_hull_meV_per_atom": 16, "cohesive_energy_eV_per_atom": 4.8, "band_gap_eV": 0.0, "states_at_fermi_level_per_eV_per_atom": 0.34, "unenhanced_sommerfeld_coefficient_mJ_per_K2_per_mol_of_atoms": 0.8, "density_g_per_cm3": 10.64, "volume_Å3_per_atom": 17.71, "magnetic_order": "none", "formation_energy_with_spin_orbit_eV_per_atom": -0.312, "band_gap_with_spin_orbit_eV": 0.0, "states_at_fermi_level_with_spin_orbit_per_eV_per_atom": 0.32, "dimensions_of_bonding": 3, "is_polar": false, "nearest_neighbours_Å": {"Ge–Ge": 2.5, "Pt–Ge": 2.52}, "neighbours": {"Pt": "6 Ge (2 at 2.52 and 4 at 2.55 Å) and 2 Pt at 2.96 Å", "Ge": "3 Ge (1 at 2.50 and 2 at 2.96 Å) and 3 Pt (1 at 2.52 and 2 at 2.55 Å)"}, "lowest_mixture_of_other_formulas": [{"formula": "Pt2Ge3", "space_group": "Pnma", "share_of_atoms": 0.833, "formation_energy_eV_per_atom": -0.408, "structure_is_from": "the Materials Project"}, {"formula": "Ge", "share_of_atoms": 0.167}], "energy_above_that_mixture_meV_per_atom": 16}, "measured": ["Measured at an unlisted temperature: a = 5.779 Å, b = 6.197 Å and c = 2.914 Å (Naturwissenschaften 46, 647, 1959; COD 1539277). The relaxed volume is 1.8% larger. In the measured cell, the relaxed fractional coordinates put every atom within 0.02 Å of its measured place.", "Measured: band gap 0 eV (metallic, no gap).", "Measured: volume 17.39 Å³/atom (diffraction)."], "notes_on_the_results": {"notes": ["Learned potentials relaxed some other structures of this formula and put them higher, and DFT didn't calculate them, so one may still be lower. The nearest is in space group Fm-3m, and is estimated to lie about 25 meV per atom higher.", "The relaxed crystal is itself among the listed phases, one from the Materials Project, and the Materials Project or the COD lists a sample in its space group.", "No lower state came from starting with parallel spins."]}, "run_times": {"relaxation_and_ground_state": ["Our DFT code, r²SCAN single point, 5 runs (6 atoms): from 4 s (300 k-points, light settings) to 18 s (300 k-points, spin-polarised, light settings) on 4 vCPUs (AMD EPYC), summing to 55 s.", "Our DFT code, r²SCAN relaxation (6 atoms, 360 k-points, 7 steps): 63 s on 4 vCPUs (Intel Xeon).", "Our DFT code, r²SCAN single point with band energies (6 atoms, 400 k-points, bands at 354 k-points): 7 s on 16 vCPUs (AMD EPYC).", "Our DFT code, r²SCAN single point with density of states (6 atoms, 250 k-points, 2,000-point k-mesh for the density of states): 24 s on 4 vCPUs (Intel Xeon).", "Our DFT code, r²SCAN+SOC single point with density of states (6 atoms, 250 k-points, 2,000-point k-mesh for the density of states): 63 s on 16 vCPUs (AMD EPYC).", "Together these used 28 vCPU-minutes."]}}